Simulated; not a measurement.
{"formula": "Hf2Se3S3", "space_group": "Pm", "property": "dielectric response", "method": {"name": "r²SCAN perturbation theory for the field, and r²SCAN+rVV10 finite displacements for the vibrations, at 0 K", "program": "dft", "known_error": "In our tests against measurements, in r²SCAN, electronic permittivities over 5, in transition metals' compounds, were typically 16% too high (12 crystals), and static ones under 20 in those compounds were 13% off (10, mostly measured at room temperature)."}, "notes": ["In our tests on crystals that have gaps under 1.5 eV and no Pb or Bi, the electronic permittivity was up to 40% off.", "The indices and the reflectance, at normal incidence, hold well below the gap and above the vibrations, and the polarisability is by Clausius and Mossotti's relation. A single permittivity is a mean over directions, and the single index and the reflectance follow from the mean electronic permittivity. The principal indices are listed lowest first, and the birefringence is their spread.", "Tensors have x along a and y in the plane of a and b, and a Born tensor is that of the atom at its site's listed position, with a row for each direction of the field. An element's sites are numbered in the structure's order.", "The listed frequencies are harmonic, at Γ and transverse, with each degenerate set given once. Stability away from Γ wasn't calculated.", "The static permittivity is for a cell that keeps its shape, so it leaves out any part from a piezoelectric strain.", "The values leave out spin–orbit coupling."], "caution": "Some of these results are doubtful; see the notes after them.", "structure": {"cell": {"a": 5.304, "b": 3.669, "c": 9.308, "beta": 97.9}, "sites": [["Hf", "1a", 0, 0, 0], ["Hf", "1b", 0.425, 0.5, 0.6785], ["Se", "1a", 0.1709, 0, 0.4957], ["Se", "1a", 0.4748, 0, 0.8953], ["Se", "1b", 0.9495, 0.5, 0.7838], ["S", "1a", 0.5958, 0, 0.5216], ["S", "1b", 0.238, 0.5, 0.1625], ["S", "1b", 0.8454, 0.5, 0.1655]], "relaxed_in": "r²SCAN+rVV10", "starting_structure": "a calculated one from the Materials Project"}, "values": {"static_permittivity": 10.7, "electronic_permittivity": 7.69, "ionic_permittivity": 2.97, "refractive_index": 2.77, "principal_refractive_indices": [2.338, 2.928, 3.004], "birefringence": 0.667, "reflectance_below_the_gap": 0.221, "electronic_polarisability_Å3_per_formula_unit": 29.6, "static_permittivity_tensor": [[10.3, 0, 0.17], [0, 15.7, 0], [0.17, 0, 5.94]], "electronic_permittivity_tensor": [[8.56, 0, 0.15], [0, 9.03, 0], [0.15, 0, 5.47]], "born_charges_e": [{"site": "Hf1", "mean": 3.53, "tensor": [[2.87, 0, 0.1], [0, 5.71, 0], [0.03, 0, 2.01]]}, {"site": "Hf2", "mean": 3.39, "tensor": [[2.8, 0, 0], [0, 5.51, 0], [0.03, 0, 1.85]]}, {"site": "Se1", "mean": -0.48, "tensor": [[0.48, 0, -0.12], [0, -1.61, 0], [-0.59, 0, -0.32]]}, {"site": "Se2", "mean": -1.78, "tensor": [[-2.13, 0, -0.03], [0, -2.26, 0], [0, 0, -0.96]]}, {"site": "Se3", "mean": -1.77, "tensor": [[-2.05, 0, -0.01], [0, -2.27, 0], [-0.02, 0, -0.98]]}, {"site": "S1", "mean": -1.09, "tensor": [[-1.18, 0, 0.1], [0, -1.61, 0], [0.57, 0, -0.49]]}, {"site": "S2", "mean": -0.93, "tensor": [[-0.49, 0, -0.21], [0, -1.73, 0], [-0.64, 0, -0.56]]}, {"site": "S3", "mean": -0.87, "tensor": [[-0.3, 0, 0.17], [0, -1.75, 0], [0.63, 0, -0.56]]}], "infrared_active_frequencies_cm-1": [65, 72, 89, 94, 113, 116, 137, 143, 144, 161, 189, 199, 206, 213, 213, 227, 239, 252, 256, 410, 522], "permittivity_that_each_adds": [0.0, 0.01, 0.01, 0.08, 0.0, 0.0, 0.01, 0.14, 0.73, 0.31, 0.17, 0.69, 0.01, 0.01, 0.56, 0.07, 0.03, 0.05, 0.05, 0.04, 0.01], "other_optical_frequencies_cm-1": [], "highest_polar_longitudinal_frequency_cm-1": 524}, "ground_state": {"method": "r²SCAN+rVV10", "program": "dft", "energy_above_hull_meV_per_atom": 63, "magnetic_order": "none"}, "notes_on_the_results": {"notes": ["Light that passes straight through the layers has indices of 2.926 and 3.004, which differ by 0.079. The least direct gap is only 0.95 eV in r²SCAN+rVV10, whose gaps are usually too narrow, so the electronic permittivity and the figures that grow with it may be too large. In our tests r²SCAN's ε∞ was 7% above measurement in GaAs, but 29% in Cu₂O, whose band edge has d states.", "For a field straight across the layers the static permittivity is 5.94. Of the 2.97 that the ions add to the mean permittivity, 0.73 comes from the vibration at 144 cm⁻¹ (kinetic energy 71% Se, 16% Hf and 13% S), 0.69 from that at 199 cm⁻¹ (67% S and 26% Hf) and 0.56 from that at 213 cm⁻¹ (76% S and 23% Hf). The lowest vibration that adds 0.1 or more is at 143 cm⁻¹ (91% S), and adds 0.14. The polar vibrations' mean frequency, weighted by what each adds and taken over inverse squares, is 176 cm⁻¹. That leaves out those under 137 cm⁻¹, which together add only 0.10.", "The lowest optical vibration's kinetic energy is 52% Hf, 28% Se and 20% S, and the highest one's 100% S.", "The remaining notes are on the crystal's structure and ground state.", "At its size, the gap in r²SCAN+rVV10 is typically 20 to 40% too narrow, by our tests, and can be under half the real one."]}, "run_times": {"this_property": ["r²SCAN+rVV10 finite-difference Γ-point phonons with their ground state (8 atoms, 126 k-points): 9 s on one H100 GPU.", "r²SCAN DFPT permittivity and Born charges with their ground state (8 atoms, 126 k-points, 280-point k-mesh for the density and further k-points of its own for the field's response): 5.3 min on 4 vCPUs (Intel Xeon 6975P-C).", "Together these used 21 vCPU-minutes and 9 s of an H100."]}}